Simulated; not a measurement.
{"formula": "Li6AtBr5", "space_group": "C2/m", "property": "band gap", "method": {"name": "HSE06, without phonons or spin–orbit coupling, but for the values that name the coupling", "program": "dft", "known_error": "We have no test against measurement on compounds of At, and in our tests on ten ionic halides to which it gave 4 to 6 eV, HSE06 was 1.1 to 2.6 eV narrower than the measured band gap."}, "notes": ["The change that spin–orbit coupling makes to the gap is from HSE06 made self-consistent with it.", "Coordinates of k are in the reciprocal axes of the conventional cell.", "The remaining notes are on the crystal's structure and ground state.", "Nearly all the compounds of At from which the hull is built are copies of like elements' compounds, so a missing competing phase is likelier than usual.", "Spin–orbit coupling, left out unless a result names it, is strong in At. In our r²SCAN tests it raised four astatides' formation energies by 0.2 eV per At atom, lowered KAtF₄'s by as much, and narrowed the astatides' gaps by up to 0.9 eV."], "values": {"band_gap_eV": 4.95, "gap_type": "indirect", "valence_top_at": "zone-boundary point k = (0, 1, 0)", "conduction_bottom_at": "Γ", "least_direct_gap_eV": 5.07, "least_direct_gap_at": "Γ", "band_gap_with_spin_orbit_eV": 4.45, "gap_type_with_spin_orbit": "indirect, but nearly direct", "least_direct_gap_with_spin_orbit_eV": 4.47}, "structure": {"cell": {"a": 6.895, "b": 11.964, "c": 6.874, "beta": 109.33}, "sites": [["Li", "4i", 0.2732, 0, 0.7443], ["Li", "8j", 0.2368, 0.3219, 0.743], ["At", "2a", 0, 0, 0], ["Br", "2d", 0, 0.5, 0.5], ["Br", "4g", 0, 0.334, 0], ["Br", "4h", 0, 0.1698, 0.5]], "relaxed_in": "r²SCAN", "starting_structure": "a guess, made by putting other elements into another crystal's structure, with its cell estimated from like compounds, by learned potentials and a fit to DFT's volumes"}, "ground_state": {"method": "r²SCAN", "program": "dft", "energy_above_hull_meV_per_atom": 29, "band_gap_eV": 4.71, "band_gap_with_spin_orbit_eV": 4.25, "magnetic_order": "none"}, "run_times": {"this_property": ["HSE06 single point with band energies (12 atoms, 3×3×3 k-mesh, bands at 6 k-points): 12 s on 16 vCPUs (AMD EPYC).", "HSE06 single point (12 atoms, 20 k-points): 6 s on 16 vCPUs (AMD EPYC).", "HSE06+SOC single point (12 atoms, 20 k-points): 3.4 min on 16 vCPUs (Intel Xeon).", "Together these used 59 vCPU-minutes."]}}